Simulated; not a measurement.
{"reaction": "TiEt(OMe)3 → Ti(OMe)3 + Et", "what": "Loss of Et from ethyltrimethoxotitanium as a radical, in the gas", "ligands": {"Et": "ethyl", "OMe": "methoxo"}, "about": "Each species is calculated as one uncharged molecule in vacuum, in its lowest form found, whatever its form in a real solid, liquid or vapour. Molecules are chosen to fill series, and some have never been made.", "series": ["Loss of Et from MEt(OMe)3 as a radical, in the gas", "Loss of X from Ti(OMe)3X as a radical, in the gas", "Loss of Et from TiEtZ3 as a radical, in the gas"], "method": {"program": "The DFT code, in Gaussian basis sets, with all electrons and scalar relativity (X2C).", "structures": "Shapes, conformers and spins were searched with the learned potential OrbMol-v2. The lowest few of each spin were then relaxed in PBE0-D3(BJ), which also gave the harmonic vibrations. That used x2c-TZVPPall on C and H, and the energies' basis on other atoms.", "energies": "Single points on those structures, each with a search for lower electronic states, in x2c-TZVPPall (quadruple zeta from K on) with added diffuse functions, and with no counterpoise correction. Open shells are unrestricted, and so is a singlet where that lowers it. Each species has the spin that is lowest in ωB97M-V, which is the main method. ωB97M(2) is a double hybrid. Its second-order term can fail badly for a partly filled d shell, above all in the first row.", "CCSD(T)": "On restricted Hartree–Fock orbitals, in x2c-TZVPPall, plus MP2's change on going to x2c-QZVPPall with added diffuse functions. Hf to Hg instead have cc-pwCVTZ-PP and cc-pwCVQZ-PP, with core potentials. The valence is correlated, with any shells just under it, and the rest is frozen. It isn't extrapolated to a complete basis.", "thermal_terms": "An ideal gas at 1 bar, of rigid rotors with PBE0-D3(BJ)'s unscaled harmonic vibrations. The entropy of modes under about 100 cm⁻¹ is damped by Grimme's formula. Only one conformer counts, so entropies and free energies of floppy molecules are rough. All the methods share these terms, and the spin–orbit shift.", "charges_and_bond_orders": "Intrinsic charges and spin populations come from the DFT code's own form of intrinsic atomic orbitals, and bond orders are Wiberg–Mayer indices in similar orbitals.", "spin_orbit_coupling": "Only degenerate radicals' first-order lowering is counted, from their PBE0 orbitals, or for a free atom from the DFT code's built-in PBE atom."}, "check_against_measurements": "On 30 measured transition metals' bond enthalpies (nearly all to F, Cl or methyl, and none of them to Zr or Hf), ωB97M-V is off by a mean of 18 kJ/mol (4.8%), and passes the marks that were set beforehand. Its changes between like molecules are 23% off, and 47 of the 49 clear ones have the right sign. The other methods' mean errors are PBE0-D3(BJ) 3.7%, r²SCAN-D4 6.2%, ωB97M(2) 5.3%, CCSD(T) 3.8% on 25. CCSD(T)'s leaves out 1 case with a free Cu atom or opposed spins, withheld by a rule made after this check showed that such values can be far off.", "check_of_the_search": "Of 139 random reactions that were searched again, with 2.5 times the effort and other random starts, 0 of 263 species and 2 of 32 saddles came out over 4 kJ/mol lower. The largest fall in a barrier was 41 kJ/mol (13%). The reaction enthalpies moved by a mean of 0.1 kJ/mol (0.04%). That leaves out 1 whose repeat hadn't ended.", "products_less_reactants": {"enthalpy_at_298_K_kJ_per_mol": {"ωB97M-V": 211.8, "PBE0-D3(BJ)": 212.2, "r²SCAN-D4": 220.1, "ωB97M(2)": 224.5, "CCSD(T)": 229.2}, "agreement": "The 5 values agree on its sign. They span 17 kJ/mol, or 8% of ωB97M-V's.", "its_parts_kJ_per_mol": {"ωB97M-V electronic energy": 222.3, "spin–orbit shift": 0.0, "PBE0-D3(BJ) zero-point energy": -13.9, "heating to 298 K": 3.4}, "PBE0-D3(BJ)_entropy_at_298_K_J_per_mol_K": 192, "ωB97M-V_Gibbs_energy_at_1_bar_kJ_per_mol": {"298 K": 154, "500 K": 114, "700 K": 74}, "D3(BJ)_dispersion's_part_of_PBE0's_value_kJ_per_mol": 13.9}, "the_broken_bond_in_PBE0-D3(BJ)": {"ligand": "Et", "distances_Å": {"Ti–C": 2.08}, "bond_order": 0.85, "relaxed_force_constant_N_per_m": 191, "ligand's_intrinsic_charge_e": -0.34, "ligand's_Bader_charge_e": -0.44, "electronic_energy_to_part_the_unrelaxed_fragments_kJ_per_mol": 276, "their_relaxation_afterwards_kJ_per_mol": {"the rest": -23, "the ligand": -30}}, "ceilings_on_the_rate": {"method": "A rough ceiling, as no path was searched: the equilibrium constant, times the rate at which the two products would rejoin if every collision of hard spheres 5 Å across did so, and at most kT/h. A barrier to rejoining, a change of spin or the need to line up makes the real rate lower, perhaps by powers of ten. It's the forward rate alone, in the high-pressure limit, so a small molecule at a reactor's pressure can be far slower, and a surface far faster. The rates aren't checked against measurements, and an error of 10 kJ/mol changes one 8-fold at 300 °C. The methods share their entropies, whose error can be tenfold too, and isn't in the spread.", "200 °C": {"log10_of_the_rate_per_s": {"ωB97M-V": -3.3, "PBE0-D3(BJ)": -3.3, "r²SCAN-D4": -4.2, "ωB97M(2)": -4.7, "CCSD(T)": -5.2}, "spread_across_methods_in_powers_of_ten": 1.9, "in_ωB97M-V": {"set_by": "the products' parting", "ΔH_kJ_per_mol": 211, "log10_of_the_prefactor_of_exp(−ΔH/RT)_per_s": 20.0}}, "300 °C": {"log10_of_the_rate_per_s": {"ωB97M-V": 0.8, "PBE0-D3(BJ)": 0.8, "r²SCAN-D4": 0.1, "ωB97M(2)": -0.3, "CCSD(T)": -0.8}, "spread_across_methods_in_powers_of_ten": 1.6, "in_ωB97M-V": {"set_by": "the products' parting", "ΔH_kJ_per_mol": 210, "log10_of_the_prefactor_of_exp(−ΔH/RT)_per_s": 19.9}}, "400 °C": {"log10_of_the_rate_per_s": {"ωB97M-V": 3.7, "PBE0-D3(BJ)": 3.7, "r²SCAN-D4": 3.0, "ωB97M(2)": 2.7, "CCSD(T)": 2.3}, "spread_across_methods_in_powers_of_ten": 1.3, "in_ωB97M-V": {"set_by": "the products' parting", "ΔH_kJ_per_mol": 209, "log10_of_the_prefactor_of_exp(−ΔH/RT)_per_s": 19.9}}}, "species": [{"species": "TiEt(OMe)3", "name": "ethyltrimethoxotitanium", "formula": "C5H14O3Ti", "spin": "singlet", "starts_relaxed": {"by the learned potential": 32, "by DFT, until clearly higher": 1}, "in_PBE0-D3(BJ)": {"bonds_to_the_centre": [{"ligand": "Et", "count": 1, "distances_Å": {"Ti–C": 2.08}, "bond_order": 0.85, "relaxed_force_constant_N_per_m": 191, "ligand's_intrinsic_charge_e": -0.34}, {"ligand": "OMe", "count": 3, "distances_Å": {"Ti–O": 1.782}, "bond_order": 0.99, "relaxed_force_constant_N_per_m": 364, "ligand's_intrinsic_charge_e": -0.37}], "angles_degrees": {"C–Ti–O": [105], "O–Ti–O": [114]}, "centre's_charge_e": {"intrinsic": 1.44, "Bader": 2.19}, "dipole_moment_D": 1.66, "highest_filled_level_eV": -6.68, "orbital_gap_eV": 6.2, "zero_point_energy_kJ_per_mol": 495.6, "entropy_at_298_K_J_per_mol_K": 531, "strongest_harmonic_infrared_bands_[cm⁻¹,km/mol]": [[647, 151], [660, 148], [1206, 1232], [1243, 172], [3009, 324]], "atoms_Å": "Ti 0.000 0.000 0.000; C -2.985 -0.474 -0.031; C -1.771 -0.666 0.865; H -3.125 0.577 -0.295; H -3.912 -0.813 0.444; H -2.883 -1.030 -0.966; H -1.620 -1.722 1.116; H -1.880 -0.123 1.811; C 0.158 -1.150 -2.867; O 0.161 -0.962 -1.492; H 0.025 -0.201 -3.398; H -0.657 -1.821 -3.154; H 1.101 -1.600 -3.192; C -0.038 3.092 -0.102; O -0.270 1.737 -0.296; H 0.731 3.258 0.660; H -0.958 3.588 0.223; H 0.292 3.560 -1.034; C 2.404 -0.958 1.697; O 1.263 -0.335 1.212; H 2.179 -1.477 2.635; H 2.792 -1.691 0.982; H 3.188 -0.220 1.895"}}, {"species": "Ti(OMe)3", "name": "trimethoxotitanium", "formula": "C3H9O3Ti", "spin": "doublet", "⟨S²⟩_in_ωB97M-V": 0.752, "starts_relaxed": {"by the learned potential": 32, "by DFT, until clearly higher": 1}, "in_PBE0-D3(BJ)": {"bonds_to_the_centre": [{"ligand": "OMe", "count": 3, "distances_Å": {"Ti–O": 1.791}, "bond_order": 0.95, "relaxed_force_constant_N_per_m": 405, "ligand's_intrinsic_charge_e": -0.42}], "angles_degrees": {"O–Ti–O": [120]}, "centre's_charge_e": {"intrinsic": 1.25, "Bader": 1.92}, "centre's_intrinsic_spin_population": 1.07, "dipole_moment_D": 0.03, "highest_filled_level_eV": -5.28, "orbital_gap_eV": 4.35, "zero_point_energy_kJ_per_mol": 325.9, "entropy_at_298_K_J_per_mol_K": 468, "strongest_harmonic_infrared_bands_[cm⁻¹,km/mol]": [[206, 29], [620, 308], [1226, 1595], [3004, 346], [3072, 224]], "atoms_Å": "Ti 0.000 0.000 0.000; C -2.949 -1.004 0.613; O -1.660 -0.564 0.366; H -2.949 -1.786 1.380; H -3.402 -1.415 -0.295; H -3.578 -0.181 0.968; C 1.342 -0.716 -2.787; O 0.753 -0.405 -1.573; H 0.824 -1.552 -3.268; H 2.392 -0.996 -2.649; H 1.306 0.144 -3.464; C 1.593 1.722 2.140; O 0.903 0.973 1.202; H 1.479 2.792 1.937; H 2.661 1.483 2.119; H 1.217 1.525 3.150"}}, {"species": "Et", "name": "ethyl radical", "formula": "C2H5", "smiles": "[CH2]C", "spin": "doublet", "⟨S²⟩_in_ωB97M-V": 0.753}], "run_times": ["search over shapes, conformers and spins, with the learned potential OrbMol-v2, 3 runs (7 to 23 atoms): 14 to 131 s each on 4 vCPUs (AMD EPYC, Intel Xeon).", "PBE0-D3(BJ) relaxations and vibrations, in the DFT code, 2 runs (16 to 23 atoms): 177 to 268 s each on 8 vCPUs (AMD EPYC).", "single points in four functionals, with PBE0's charges and bond orders, in the DFT code, 2 runs (16 to 23 atoms): 165 to 179 s each on 8 vCPUs (AMD EPYC).", "PBE0-D3(BJ) relaxations and vibrations, in the DFT code (7 atoms): 20 s on 4 vCPUs (AMD EPYC).", "single points in four functionals, with PBE0's charges and bond orders, in the DFT code (7 atoms): 19 s on 4 vCPUs (AMD EPYC).", "CCSD(T) in a triple-zeta basis, and MP2 in a quadruple-zeta one, in the DFT code (23 atoms): 27 s on one H200.", "CCSD(T) in a triple-zeta basis, and MP2 in a quadruple-zeta one, in the DFT code, in which at least one calculation stopped for want of memory (16 atoms): 215 s on 16 vCPUs (AMD EPYC).", "CCSD(T) in a triple-zeta basis, and MP2 in a quadruple-zeta one, in the DFT code (16 atoms): 926 s on 32 vCPUs (AMD EPYC).", "CCSD(T) in a triple-zeta basis, and MP2 in a quadruple-zeta one, in the DFT code (7 atoms): 9 s on 4 vCPUs (AMD EPYC).", "PBE0-D3(BJ) single points of the two unrelaxed fragments, in the DFT code (16 atoms): 15 s on 8 vCPUs (AMD EPYC)."]}